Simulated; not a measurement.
{"formula": "PaPd6Tl", "space_group": "P4/mmm", "property": "optical response and colour of a metal", "method": {"name": "r²SCAN", "program": "dft", "known_error": "In our tests on 21 metals, its reflectance near 633 nm missed the measured one by 4 percentage points in the median, but by 19 to 28 in copper, TiN and AuAl₂, and in an earlier test by 38 in VN."}, "notes": ["The spectrum is that of independent particles, without local fields or spin–orbit coupling. The free electrons' damping isn't calculated, but taken as 0.1 eV. The transitions between bands are smeared by 0.1 eV, and their lifetimes, which would smooth peaks and dips, are left out.", "A reflectance is a flat surface's at normal incidence, and the colour is that of its mirror reflection in daylight. They and ε are means over polarisations. The film is free-standing and has that mean ε, and the sunlight is AM1.5G. The sphere is far smaller than the wavelength, and a value for a range is a mean over photon energy.", "Correlation, which makes the electrons of a narrow f band heavier, is left out, so the real plasma energies are probably lower. r²SCAN misplaces the f levels of Pa, so the transitions from or to them are unreliable.", "The lowest plasmon is taken as the first energy at which ε₁ rises through zero with an ε₂ under 2, or under 5 if that zero is sharp. The strongest peak of energy loss can lie far higher. Over 8 eV ε₁ often grazes zero, so the plasmon can be many eV wide, and another zero could have counted. Its energy hasn't been tested against measurement.", "The remaining notes are on the crystal's structure and ground state.", "Few compounds of Pa have been made, so a missing competing phase is likelier than usual.", "DFT can miss strong correlation in the 5f bands of protactinium, so the real states at the Fermi level may be quite different."], "values": {"unscreened_plasma_energy_of_free_electrons_eV": 2.25, "least_unscreened_plasma_energy_over_polarisations_eV": 1.55, "polarisation_of_plasmon_and_onset": "across c", "lowest_plasmon_eV": 10.19, "interband_onset_eV": null, "reflectance_percent": {"450 nm": 56, "550 nm": 57, "633 nm": 57, "650 nm": 57}, "permittivity_at_633_nm": {"ε1": 9.5, "ε2": 30}, "interband_ε2": {"0.5 eV": 19, "0.75 eV": 32, "1 eV": 27, "1.25 eV": 27, "1.5 eV": 32, "2 eV": 30, "3 eV": 17, "5 eV": 11}, "colour_CIELAB": {"L*": 80, "a*": -1, "b*": 1, "C*": 1}, "sunlight_absorbed_by_an_opaque_piece_percent": 44, "daylight_through_a_10_nm_film_percent": 15, "width_of_hyperbolic_range_eV": 0.0, "absorption_of_a_small_sphere_in_water_um2_per_um3": {"400 to 700 nm": 11, "700 to 1350 nm": 2.9}, "mean_interband_ε2_from_800_to_2500_nm": 28}, "structure": {"cell": {"a": 4.098, "c": 8.123}, "sites": [["Pa", "1a", 0, 0, 0], ["Pd", "1c", 0.5, 0.5, 0], ["Pd", "1d", 0.5, 0.5, 0.5], ["Pd", "4i", 0, 0.5, 0.242], ["Tl", "1b", 0, 0, 0.5]], "relaxed_in": "r²SCAN", "starting_structure": "a calculated one from the Alexandria database"}, "ground_state": {"method": "r²SCAN", "program": "dft", "energy_above_hull_meV_per_atom": 0, "magnetic_order": "none"}, "notes_on_the_results": {"notes": ["The free electrons' plasma energy is 2.25 eV (2.5 across c and 1.6 along c). The plasmon is given for light polarised across c, where the crystal conducts best. That polarisation's ε₁ first rises through zero at 0.37 eV, but with an ε₂ of 24 that is too damped to count as a plasmon. The lowest zero that is sharp, or has little loss, is the plasmon at 10.19 eV.", "Up to 8 eV, the mean ε₂ of the transitions between bands has local peaks of 33 at 0.7 eV and 32 at 1.6 eV. For light polarised across c, the ε₂ of the transitions between bands is already over 1 at 0.3 eV, the lowest energy that is looked at, so no onset is given. A clear window, in which it stays under 1 just above the plasmon, is looked for only where the plasmon lies under 5 eV.", "At 633 nm, depending on the polarisation, it reflects 58% across c and 55% along c, a contrast of 3 points.", "The absorption of a small sphere of it in water has no strong, clear peak between 0.5 and 5 eV, but rises to 50 μm² per μm³ by 5 eV. The sphere's plasmon needs ε₁ near −3.5 and a small ε₂.", "From 3.29 eV to 3.52 eV, ε₁ is negative for one polarisation and positive for another, and that is the widest of several such stretches. But to count as hyperbolic it has to be larger in size than ε₂ in both, and no such range is 0.05 eV wide. Within that stretch it comes nearest at 3.43 eV, where ε is −1.0 + 17i across c and 0.99 + 18i along c."]}, "run_times": {"this_property": ["r²SCAN single point with independent-particle optics (8 atoms, 432 k-points, 152 bands, k·p interpolation between the k-points): 2.2 min on 4 vCPUs (Intel Xeon)."]}}